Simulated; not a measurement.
{"formula": "CePtSi", "space_group": "I4_1md", "property": "relaxed structure and formation energy", "method": {"name": "r²SCAN", "program": "dft", "known_error": "On alloys and other crystals with few anions or none in our tests, it missed measured formation enthalpies by 0.05 eV per atom and volumes by 1.5% on average."}, "notes": ["A learned potential took the relaxation's first steps, and DFT finished it. No distortion of lower symmetry was looked for, except any that an order of spins or orbitals brings, so the crystal may be unstable against one.", "The values with spin–orbit coupling rest on a further run, with no atom moved and the spins started along c. All the others leave it out.", "The hull is built from a list of measured and predicted phases of these elements, in the same method. Most of those were relaxed by a learned potential and then loosely by DFT, which in a few left the potential's cell as it was.", "In our tests the cohesive energies of 22 transition metals missed by 0.4 eV per atom on average, and a compound carries its elements' errors in proportion.", "The states at the Fermi level are averaged over about 0.1 eV.", "The formation energy is relative to fcc Ce, fcc Pt and diamond Si.", "r²SCAN leaves the 4f electron of trivalent Ce at the Fermi level, which can make an insulator a metal. A partly filled 4f shell has several states in r²SCAN, and a calculation can end in one that is up to 0.1 eV per atom above the lowest.", "r²SCAN can give a metal moments that are too large, or that the real one lacks, and can choose the wrong order.", "The moment on Ce is the spin alone, without the orbital moment, which opposes the spin and is usually larger."], "caution": "Some of these results are doubtful; see the notes after them.", "values": {"formation_energy_eV_per_atom": -1.207, "energy_above_hull_meV_per_atom": 0, "cohesive_energy_eV_per_atom": 5.98, "band_gap_eV": 0.0, "states_at_fermi_level_per_eV_per_atom": 1.01, "unenhanced_sommerfeld_coefficient_mJ_per_K2_per_mol_of_atoms": 2.38, "density_g_per_cm3": 9.41, "volume_Å3_per_atom": 21.37, "magnetic_order": "antiferromagnetic", "kind_of_order_is_decided_in_this_method": false, "net_moment_μB_per_formula_unit": 0.0, "formation_energy_with_spin_orbit_eV_per_atom": -1.203, "band_gap_with_spin_orbit_eV": 0.0, "states_at_fermi_level_with_spin_orbit_per_eV_per_atom": 1.14, "dimensions_of_bonding": 3, "is_polar": true, "nearest_neighbours_Å": {"Pt–Si": 2.42, "Ce–Pt": 3.17}, "neighbours": {"Ce": "6 Pt (2 at 3.17 and 4 at 3.23 Å) and 6 Si (4 at 3.19 and 2 at 3.25 Å)", "Pt": "3 Si (2 at 2.42 and 1 at 2.44 Å) and 6 Ce (2 at 3.17 and 4 at 3.23 Å)", "Si": "3 Pt (2 at 2.42 and 1 at 2.44 Å) and 6 Ce (4 at 3.19 and 2 at 3.25 Å)"}, "lowest_mixture_of_other_formulas": [{"formula": "Ce3Pt4Si4", "space_group": "Immm", "share_of_atoms": 0.458, "formation_energy_eV_per_atom": -1.176, "structure_is_by_analogy": true}, {"formula": "Ce3Pt2Si4", "space_group": "C2/m", "share_of_atoms": 0.375, "formation_energy_eV_per_atom": -1.093, "structure_is_from": "Alexandria"}, {"formula": "CePt", "space_group": "Cmcm", "share_of_atoms": 0.167, "formation_energy_eV_per_atom": -1.208, "structure_is_from": "the Materials Project"}], "energy_above_that_mixture_meV_per_atom": -56}, "measured": ["Measurements find no magnetic order, down to 0.07 K, from resistivity, susceptibility and heat capacity, on a polycrystal (Lee and Shelton, Physical Review B, 1987).", "The measured Sommerfeld coefficient is about 800 mJ/K² per mole of formula units, at a low temperature, from the heat capacity, on a polycrystal (Lee and Shelton, Physical Review B, 1987).", "Measured: Sommerfeld coefficient 267 mJ/(K²·mol of atoms) (LaPtSi type).", "Measured: Sommerfeld coefficient 267 mJ/(K² mol of atoms) (roughly, at a low temperature, from the heat capacity, on a polycrystal).", "Measured: Sommerfeld coefficient 267 mJ/(K²·mol of atoms) (heavy-fermion low-temperature C/T)."], "structure": {"cell": {"a": 4.195, "c": 14.569}, "sites": [["Ce", "4a", 0, 0, 0], ["Pt", "4a", 0, 0, 0.4127], ["Si", "4a", 0, 0, 0.5799]], "relaxed_in": "r²SCAN", "before_relaxation": {"source": "a calculated one from the Materials Project", "space_group": "I4_1md", "cell": {"a": 4.175, "c": 14.587}, "sites": [["Ce", "4a", 0, 0, 0], ["Pt", "4a", 0, 0, 0.4133], ["Si", "4a", 0, 0, 0.5802]]}}, "notes_on_the_results": {"notes": ["Another structure of this formula, one built by analogy with a form of CePtGe, in space group Pmmn, lies 23 meV per atom above the crystal.", "The relaxed crystal is itself among the listed phases, one from the Materials Project, and the Materials Project or the COD lists a sample in its space group.", "The magnetic order is undecided, since the lowest states are too close to rank with confidence."]}, "run_times": {"relaxation_and_ground_state": ["r²SCAN single point, 8 runs (6 atoms): from 24 s (400 k-points, light settings) to 4.5 min (400 k-points, spin-polarised, light settings) on 4 vCPUs, summing to 15 min.", "r²SCAN single point, 9 runs (spin-polarised): from 68 s (12 atoms, 196 k-points, light settings) to 14 min (12 atoms, 400 k-points) on 16 vCPUs (AMD EPYC), summing to 42 min.", "r²SCAN single point, 2 runs (24 atoms, spin-polarised): 12 min (128 k-points, light settings) and 28 min (200 k-points) on 32 vCPUs (AMD EPYC).", "r²SCAN relaxation, 2 runs (spin-polarised): 98 s (6 atoms, 400 k-points, 7 steps) and 15 min (12 atoms, 160 k-points, 8 steps) on 16 vCPUs (AMD EPYC).", "r²SCAN relaxation, 3 runs (24 atoms, spin-polarised): from 22 min (80 k-points, 5 steps) to 1.8 h (200 k-points, 4 steps) on 32 vCPUs, summing to 3.5 h.", "r²SCAN relaxation, with its SCF unconverged, 3 runs (24 atoms, spin-polarised): from 6.2 min (80 k-points) to 46 min (200 k-points) on 16 vCPUs (AMD EPYC), summing to 71 min.", "r²SCAN single point, with its SCF unconverged (24 atoms, 200 k-points, spin-polarised): 12 min on 16 vCPUs (AMD EPYC).", "r²SCAN single point with band energies (24 atoms, 200 k-points, bands at 162 k-points, spin-polarised): 33 min on 16 vCPUs (AMD EPYC).", "r²SCAN single point with density of states (24 atoms, 36 k-points, 288-point k-mesh for the density of states, spin-polarised): 9.7 min on 16 vCPUs (AMD EPYC).", "r²SCAN+SOC single point with density of states (24 atoms, 36 k-points, 288-point k-mesh for the density of states): 87 min on 16 vCPUs (AMD EPYC).", "Together these used 207 vCPU-hours."]}}